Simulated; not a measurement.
{"formula": "Cu2CdGeSeS3", "space_group": "Cm", "property": "point defect", "of": {"defect": "Nd on Cd's site"}, "method": {"name": "HSE06 supercell at one k-point, with the atoms held where r²SCAN left them after a search in PBEsol, and corrected for its size, with the 4f electrons of Nd held in the core, as many as Nd³⁺ has", "program": "VASP 6.6.1, with our DFT code for the band gap and the permittivities, and pydefect 0.10.1 for the correction", "known_error": "This sort of defect wasn't checked systematically, but donors' levels deeper than 0.1 eV were 0.3 eV from measured ones on average, and anion vacancies' 0.5 eV; any level at which the 4f shell of Nd gains or loses an electron is missing, and so is any charge that needs one."}, "notes": ["Charges from +1 to −1 were calculated, in a supercell of 48 atoms whose images lie 10.3 Å apart. There, at one mean-value k-point, away from Γ, VASP relaxed eleven defect structures with PBEsol, and then, with r²SCAN, the best at each charge that the defect held. A relaxation stops, often at its first step in the second functional, once it is predicted to gain under 4 meV more in the first or 8 meV in the second, and that gain is counted. One that runs out of steps may have up to 50 meV left. The size correction (after Kumagai and Oba) uses a static permittivity of 11.4 to 11.7 by axis.", "The 4f electrons of Nd are held in the core, so any band edge, level or trapping that they would bring is left out.", "Only the nearest neighbours are listed, so longer bonds may be left out.", "A shallow level's depth isn't the hybrid's own, since the model takes its mass and permittivity from the study in r²SCAN.", "The remaining notes are on the crystal's structure and ground state.", "r²SCAN puts Cu's and Ag's filled d levels too high, so such a compound's gap is typically 0.6 to 1.1 eV too narrow, and can close."], "structure": {"cell": {"a": 7.872, "b": 7.862, "c": 6.581, "beta": 126.17}, "sites": [["Cu", "4b", 0, 0.2353, 0], ["Cd", "2a", 0.4909, 0, 0.4775], ["Ge", "2a", 0.9838, 0, 0.4829], ["Se", "2a", 0.3571, 0, 0.762], ["S", "2a", 0.8914, 0, 0.7488], ["S", "4b", 0.3561, 0.2743, 0.2184]], "relaxed_in": "r²SCAN", "starting_structure": "a calculated one from the Open Quantum Materials Database"}, "values": {"host_band_gap_eV": 1.41, "stable_charges": [1, 0], "transition_levels": [{"charges": "+1/0", "above_valence_band_eV": 1.4, "below_conduction_band_eV": 0.01, "kind": "shallow donor"}]}, "ground_state": {"method": "r²SCAN", "program": "our DFT code", "energy_above_hull_meV_per_atom": 14, "magnetic_order": "none"}, "notes_on_the_results": {"notes": ["VASP then ran HSE06 on four of the defect's structures and on the perfect cell, with the atoms held. Those are the states that were stable in r²SCAN or might become so, and the hybrid hasn't tested any other charge. The valence-band top is the perfect cell's highest level, moved by r²SCAN's step from its k-point to the true top, and the gap of 1.4 eV is HSE06's by our DFT code.", "As the Fermi level rises through the gap, the defect's charge goes from +1 to 0. (+1/0) is shallow: no deeper state of its electron was found, and a hydrogen-like model with a calculated band mass of 0.14 free-electron masses binds it by roughly 0.015 eV. No negative state was found to be stable in the gap (though the crossing (+1/−1) lies only 0.16 eV inside the conduction band).", "Counting from the valence-band top, the study from r²SCAN's energies, in the same gap, has (+1/0) shallow, about 0.015 eV from the conduction-band bottom by a hydrogen-like model.", "At a charge of +1, it has 3 S at 2.69 to 2.77 Å and 2 Se at 2.97 to 3.38 Å, where Cd had 3 S at 2.55 Å and 1 Se at 2.63 Å, and lies 0.7 Å off the site."]}, "run_times": {"this_property": ["Our DFT code, r²SCAN single point (8 atoms, 60 k-points): 10 s on 4 vCPUs (Intel Xeon 6975P-C).", "Our DFT code, HSE06 single point with band energies (8 atoms, 100 k-points, bands at 2 k-points): 41 s on 16 vCPUs (AMD EPYC).", "Our DFT code, r²SCAN single point with band energies (8 atoms, 128 k-points, bands at 4 k-points): 9 s on 4 vCPUs (AMD EPYC).", "Our DFT code, r²SCAN DFPT Γ-point phonons, permittivity and Born charges with their ground state (8 atoms, 245 k-points, further k-points of its own for the field's response): 5.5 min on 4 vCPUs (AMD EPYC 9R45).", "pydefect, finite-size charge corrections, 12 runs: 2 s each on 4 vCPUs (AMD EPYC), summing to 24 s.", "Its runs, timed or not, include those on the perfect crystal, and the semilocal search for the defect's structures."]}}